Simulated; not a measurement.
{"step": "C2H4* → 2 CH2*", "face": "tetragonal WSi₂(112)", "about": "Part of a network of reactions for the thermal atomic layer deposition of WSi2 on itself. The slab was cut from the crystal at rev-vdW-DF2's lattice (a = 3.226, c = 7.858 Å), and is 8.4 Å thick, with its lowest 57% of atoms held and Si outermost. In rev-vdW-DF2 it had the lowest surface energy of 19 endings of 9 low-index faces that aren't polar, each in its smallest cell, at chemical potentials midway between those of the film's equilibria with its two neighbouring solids. In rev-vdW-DF2's tests of this slab with Cl, CO and an adatom, a finer k-mesh than the energies' moved an energy of adsorption by up to 0.005 eV (0.3%), a wider cell (where the site was the same) by 0.04 eV (2.4%), and more held layers by 0.09 eV (5.5%), where the percentages are of those energies' mean size. Its outer atoms shift off their symmetric places, in patterns that lie within 0.02 eV a cell of one another. The film is taken to be this form of the crystal, though it may grow in another, or be amorphous.", "method": "Plane-wave PAW DFT in our DFT code. rev-vdW-DF2 made the structures and vibrations, from starts that learned potentials proposed, and r²SCAN+rVV10, optB88-vdW and RPBE are single points on those structures. optB88-vdW is close kin to rev-vdW-DF2, so their agreement shows little, and RPBE has no dispersion, so it binds large fragments too weakly. A star marks what is adsorbed. Each fragment is alone in its cell on a clean face, where a film that grows is crowded and rough. Energies are electronic, with no zero-point energy unless they say so. The slab is W24Si60, with its lowest 48 atoms held, in a cell of 1.24 nm² by 25 Å, with a dipole correction. Its k-mesh is 2×2 shifted for structures and 3×3 for energies, which are extrapolated from a Gaussian smearing of 0.2 eV. Each energy had a search for lower electronic states. rev-vdW-DF2's also tested for a magnet, and the other methods have spin only where it found one. Wavenumbers are with the slab held still, so by the reduced mass the stretch of a bond to one of its atoms is too low, by up to about half where that atom is much the lighter. Reactants and products are each at their lowest found, and apart, from runs that aren't among those timed here. Free molecules and solids were relaxed in rev-vdW-DF2 too, in cells and meshes of their own, and each method has one cutoff for them and the slab. Atoms count as bonded within 1.22 times the sum of their covalent radii plus 0.1 Å, and hollows of different stacking aren't told apart.", "search": "The learned potential PET-MAD began 18 scans and 40 guesses with the bonds half made, and refined the lowest, which it also tried at 24 other places. Another learned potential climbed from 32 copies of the lowest tops. DFT tried 4 of the lowest paths, and a lower one may exist. Moves between sites and conformers are taken to be faster than the step. One calculator jumped between all these structures, which is the likely cause of any warning on its trajectory's energy.", "known_errors": ["Against 15 barriers of small molecules on Ru, Rh, Ir and NiAl, derived from measurements (three are those of functionals that match molecular beams, one of them RPBE), the mean absolute error was 0.41 eV (46% of the mean size) in rev-vdW-DF2, 0.50 (55%) in r²SCAN+rVV10, 0.35 (39%) in optB88-vdW and 0.16 (18%) in RPBE. On average rev-vdW-DF2 put the 7 from the gas 0.56 eV (77%) too low, the 5 splittings on the surface 0.29 eV (31%) too low and the 3 recombinations 0.28 eV (22%) too high. In rev-vdW-DF2, 29 differences between them of over 0.2 eV (0.87 on average) were 58% off, and 86% had the right sign. So rev-vdW-DF2 missed our pass mark (0.2 eV and 25%, with differences under 50% off and 85% right in sign). RPBE met it. Trends between faces are barely tested. No measured case had a halogen, a precursor or a large ligand, or was on Mo or a silicide.", "A random 162 steps were searched again on PET-MAD alone, about three times as hard and from another seed. In rev-vdW-DF2 its top was over 0.1 eV lower (about 14% of a typical barrier) in 24, and that much higher in 11. Only 10 of the lower ones were converged saddles that lead to the products, and those were at most 0.5 eV lower.", "As a test of the program alone, VASP made r²SCAN+rVV10 single points on the same structures for 1099 steps of smaller fragments without spin. Its barriers differed from our DFT code's by a mean 0.004 eV (0.6% of their mean size), and by at most 0.03."], "outcome": "The top is a saddle that was converged on DFT's forces, with a negative curvature along its mode. DFT relaxations from its two sides gave the structures before and after it. Those could stop at 0.05 eV/Å, so either may be a shelf and no true minimum.", "top_above_the_reactants_eV": {"rev-vdW-DF2": 1.71, "r²SCAN+rVV10": 1.73, "optB88-vdW": 1.71, "RPBE": 1.75, "range": "0.04 eV, 2% of their mean size (0.02 eV without RPBE)"}, "top_above_the_free_molecule_eV": {"rev-vdW-DF2": 0.31, "r²SCAN+rVV10": 0.11, "optB88-vdW": 0.35, "RPBE": 0.96, "range": "0.85 eV, 197% of their mean size (0.24 eV without RPBE)", "signs": "agree"}, "reaction_energy_eV": {"rev-vdW-DF2": 0.13, "r²SCAN+rVV10": 0.01, "optB88-vdW": 0.13, "RPBE": 0.21, "range": "0.20 eV, 167% of their mean size (0.12 eV without RPBE)", "signs": "too near zero to tell"}, "rates": {"about": "By transition-state theory, at kT/h over the highest in free energy of the top and the two sides, with no tunnelling, diffusion or count of equivalent paths. Where two fragments meet, a constant is per site, and is to be multiplied by both coverages. The adsorbate's atoms vibrate harmonically on a rigid slab, with imaginary modes and those under 50 cm⁻¹ raised to that, which understates the entropy of what is loosely bound.", "°C": [200, 300, 400], "forward": {"rev-vdW-DF2_zero_point_change_to_the_top_eV": -0.09, "rev-vdW-DF2_prefactor_over_the_top_at_300_°C_per_s": "1.3e+13", "log10_rate_constant_per_s": {"rev-vdW-DF2": [-4.2, -1.1, 1.1], "r²SCAN+rVV10": [-4.4, -1.3, 0.9], "optB88-vdW": [-4.3, -1.2, 1.0], "RPBE": [-4.7, -1.5, 0.8], "range": [0.5, 0.4, 0.3], "range_without_RPBE": [0.2, 0.2, 0.2]}}, "backward": {"rev-vdW-DF2_zero_point_change_to_the_top_eV": -0.02, "rev-vdW-DF2_prefactor_over_the_top_at_300_°C_per_s": "2.0e+13", "log10_rate_constant_per_s": {"rev-vdW-DF2": [-3.4, -0.4, 1.7], "r²SCAN+rVV10": [-4.8, -1.6, 0.6], "optB88-vdW": [-3.4, -0.5, 1.6], "RPBE": [-2.9, 0.0, 2.0], "range": [1.9, 1.6, 1.4], "range_without_RPBE": [1.4, 1.2, 1.1]}}, "from_the_gas": {"about": "Of an ideal gas that is trapped at every collision, and then either leaves or takes this step, on 15 sites a nm².", "collisions_per_site_and_s_at_10_Pa": [15000.0, 14000.0, 13000.0], "log10_chance_per_collision": {"rev-vdW-DF2": [-7.2, -6.5, -6.0], "r²SCAN+rVV10": [-5.1, -4.8, -4.6], "optB88-vdW": [-7.6, -6.9, -6.3], "RPBE": [-14.1, -12.3, -10.9], "range": [9.0, 7.5, 6.3], "range_without_RPBE": [2.5, 2.1, 1.7]}}}, "in_rev-vdW-DF2": {"apart": {"C2H4*": "C to 1 Si (×2)", "CH2*": "C to 2 Si"}, "along_the_path": {"before": {"eV_against_the_top_on_the_structures_mesh": -0.91, "parting_C1–C4_Å": 1.55, "bonded": "C to 1 W; C to 1 Si"}, "top": {"eV_against_the_top_on_the_structures_mesh": 0.0, "parting_C1–C4_Å": 2.15, "bonded": "C to 1 Si and 1 W; C to 1 Si"}, "after": {"eV_against_the_top_on_the_structures_mesh": -1.47, "parting_C1–C4_Å": 3.35, "bonded": "C to 1 Si and 1 W; C to 2 Si"}}, "at_the_top": {"bonds_to_the_slab_Å": {"C1–Si(s)": [1.85], "C1–W(s)": [2.62], "C4–Si(s)": [1.87]}, "own_bonds_Å": {"C1–H2": 1.09, "C1–H3": 1.09, "C4–H5": 1.1, "C4–H6": 1.09}, "bader_charge_e": -1.47, "bader_charges_e": {"C1": -0.88, "H2": 0.05, "H3": 0.05, "C4": -0.76, "H5": 0.04, "H6": 0.04}, "work_function_eV": {"clean": 4.63, "with_it": 4.23}, "d_band_centre_of_the_bonded_atoms_when_clean_eV": -0.31, "largest_move_of_a_slab_atom_Å": 0.19, "wavenumbers_cm-1": "156i 125 189 219 389 580 621 658 897 909 1002 1020 1307 1332 2972 3010 3063 3096", "structure_Å": "C1 0.00 0.00 1.29; H2 0.60 -0.57 2.00; H3 -0.75 0.63 1.78; C4 1.54 1.49 1.45; H5 0.88 2.19 1.99; H6 2.06 0.81 2.13; W(s) 0.74 0.76 -1.11; Si(s) -0.68 -1.10 -0.03; Si(s) 2.64 2.14 0.09"}}, "notes": ["No barrier was sought between the gas and its adsorbed state."], "doubts": ["Some of these results are doubtful; see the notes after them."], "notes_on_the_results": {"doubts": ["CH2* moves distant atoms of the slab by up to 0.41 Å, so its energy may include a change of the face itself."]}, "run_times": ["a search for a fragment's poses with the learned potential PET-MAD (90 atoms): 256 s on 16 vCPUs (Intel Xeon).", "a search for a step's saddles with the learned potential PET-MAD (90 atoms): 1,063 s on 16 vCPUs (Intel Xeon).", "rev-vdW-DF2 search for a saddle and its ends in our DFT code, with the learned potential PET-MAD choosing the steps, 2 runs (90 atoms): 642 to 944 s each on 16 vCPUs (AMD EPYC, Intel Xeon).", "rev-vdW-DF2 relaxation of a slab in our DFT code (84 atoms): 26 s on 16 vCPUs (AMD EPYC).", "rev-vdW-DF2 single point on a slab in our DFT code, with a search for lower electronic states, 3 runs (84 to 90 atoms): 16 to 1,167 s each on 16 vCPUs (AMD EPYC, Intel Xeon).", "r²SCAN+rVV10 single point on a slab in our DFT code, with a search for lower electronic states, 2 runs (84 to 90 atoms): 82 to 341 s each on 16 vCPUs (AMD EPYC, Intel Xeon).", "optB88-vdW single point on a slab in our DFT code, with a search for lower electronic states, 2 runs (84 to 90 atoms): 29 to 237 s each on 16 vCPUs (AMD EPYC, Intel Xeon).", "RPBE single point on a slab in our DFT code, with a search for lower electronic states, 2 runs (84 to 90 atoms): 19 to 26 s each on 16 vCPUs (AMD EPYC).", "searches for saddles and their ends with a learned potential, and not DFT (90 atoms): 19 s on one shared H100.", "rev-vdW-DF2 force constants of an adsorbate by finite differences in our DFT code (90 atoms): 440 s on 16 vCPUs (AMD EPYC)."]}